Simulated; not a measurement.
{"formula": "Ba2AgGa4Si3", "space_group": "P-4m2", "property": "electric field gradients and quadrupole couplings", "method": {"name": "r²SCAN", "program": "dft", "known_error": "In our tests on 74 crystals, 83 quadrupole couplings of various elements lay typically 10% from the measured ones, and within 25% four times in five, though small ones can be far off."}, "notes": ["The gradients are for atoms at rest. Vzz is the tensor's principal value of largest size. A coupling is the size of eQVzz/h, for the isotope's tabulated quadrupole moment Q (Stone, IAEA, INDC(NDS)-0833, 2021). A site's number counts its element's sites in the structure's order."], "caution": "Some of these results are doubtful; see the notes after them.", "structure": {"cell": {"a": 4.613, "c": 10.298}, "sites": [["Ba", "2g", 0, 0.5, 0.2512], ["Ag", "1a", 0, 0, 0], ["Ga", "1c", 0.5, 0.5, 0.5], ["Ga", "1d", 0, 0, 0.5], ["Ga", "2g", 0, 0.5, 0.8715], ["Si", "1b", 0.5, 0.5, 0], ["Si", "2g", 0, 0.5, 0.6208]], "relaxed_in": "r²SCAN", "starting_structure": "a calculated one from the Alexandria database"}, "values": {"sites": {"Ba": {"Vzz_1e21_V_per_m2": -3.3, "asymmetry": 0.16, "isotope": "137Ba", "quadrupole_coupling_size_MHz": 18.8, "highest_NQR_line_MHz": 9.46}, "Ag": {"Vzz_1e21_V_per_m2": -6.87, "asymmetry": 0.0}, "Ga1": {"Vzz_1e21_V_per_m2": -3.59, "asymmetry": 0.0, "Vzz_axis": "along c", "isotope": "69Ga", "quadrupole_coupling_size_MHz": 14.9, "highest_NQR_line_MHz": 7.43}, "Ga2": {"Vzz_1e21_V_per_m2": -3.31, "asymmetry": 0.0, "Vzz_axis": "along c", "isotope": "69Ga", "quadrupole_coupling_size_MHz": 13.7, "highest_NQR_line_MHz": 6.84}, "Ga3": {"Vzz_1e21_V_per_m2": -4.86, "asymmetry": 0.43, "Vzz_axis": "at right angles to c", "isotope": "69Ga", "quadrupole_coupling_size_MHz": 20.1, "highest_NQR_line_MHz": 10.4}, "Si1": {"Vzz_1e21_V_per_m2": -4.31, "asymmetry": 0.0}, "Si2": {"Vzz_1e21_V_per_m2": 0.11, "asymmetry": 0.82}}}, "ground_state": {"method": "r²SCAN", "program": "dft", "energy_above_hull_meV_per_atom": 102, "magnetic_order": "none"}, "notes_on_the_results": {"notes": ["By Löwdin's projections, Ga1's p orbital along the axis of Vzz holds 0.73 electrons, and the two across it 0.61 each on average; Ga2's p orbital along the axis of Vzz holds 0.70 electrons, and the two across it 0.61 each on average; Ga3's p orbital along the axis of Vzz holds 0.90 electrons, and the two across it 0.68 each on average. These counts move charge from anions to cations, so they compare only between sites with like neighbours, and to about 0.03 electron. In our tests such counts followed large changes of a gradient, but not always those of about 10%.", "At Ba, Ag, Si1 and Si2, a coarser mesh of k-points may change the gradient by up to a quarter, or by 0.04 × 10²¹ V/m² where it is small.", "Where the asymmetry is near 1, Vzz's sign and axis say little."]}, "run_times": {"this_property": ["r²SCAN single point with electric field gradients, 2 runs (10 atoms): 28 s (968 k-points) and 34 s (1,800 k-points) on 16 vCPUs (Intel Xeon).", "r²SCAN single point (10 atoms, 384 k-points): 67 s on 4 vCPUs (Intel Xeon).", "Together these used 21 vCPU-minutes."]}}